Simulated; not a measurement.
{"formula": "Ba", "space_group": "Im-3m", "property": "sound speeds, the Debye temperature, and rough estimates of the thermal conductivity", "method": {"name": "Christoffel's equation for sound, starting from the crystal as relaxed in rev-vdW-DF2", "program": "VASP 6.6.1", "run_in": "rev-vdW-DF2", "by_quantity": ["Debye temperature, longitudinal speed of sound, transverse speed of sound: rev-vdW-DF2, from the elastic constants"], "in_general": "The elastic constants, from strained cells in the ground state's own method, give the speeds and the Debye temperature. Cahill's model gives the conductivity of a glass, and Slack's formula a rough one for the crystal, with no scattering calculated and the anharmonicity guessed from Poisson's ratio. In our test on 51 measured crystals, with r²SCAN's elastic constants, Slack's was typically off by a factor of 2.6, either way. The ground state's own program gives the stresses. Our own scripts fit the elastic constants to them, and apply the published formulas."}, "structure": {"cell": {"a": 4.911}, "sites": [["Ba", "2a", 0, 0, 0]], "relaxed_in": "rev-vdW-DF2", "starting_structure": "a measured one from the Crystallography Open Database"}, "values": {"longitudinal_sound_speed_of_a_polycrystal_in_km/s": 2.12, "shear_sound_speed_of_a_polycrystal_in_km/s": 1.26, "Debye_mean_of_the_sound_speeds_in_km/s": 1.33, "highest_sound_speed_in_any_direction_in_km/s": 2.49, "lowest_sound_speed_in_any_direction_in_km/s": 0.8, "acoustic_impedance_of_a_polycrystal_in_MRayl": 8.2, "Debye_temperature_from_the_elastic_constants_in_K": 101, "least_lattice_thermal_conductivity_at_300_K_by_Cahill's_model_in_W/(m_K)": 0.17, "lattice_thermal_conductivity_at_300_K_by_Slack's_formula_in_W/(m_K)": null}, "notes_on_the_results": {"notes": ["Sound, from the elastic constants by VASP's rev-vdW-DF2: in a polycrystal 2.12 km/s lengthwise and 1.26 in shear, from a bulk modulus of 9.3 GPa, a shear modulus of 6.1 GPa and a density of 3.85 g/cm³. Its acoustic impedance is 8.2 MRayl.", "The three waves' speeds in km/s are 1.80, 1.69 and 1.69 along a. Over all directions they range from 0.80 to 2.49.", "Debye temperature: 101 K, from a mean speed of 1.33 km/s, which is over the single crystal's directions and weights the slowest waves most.", "Cahill's model gives 0.17 W/(m K) at 300 K for the conductivity that its lattice would have as a glass, which is roughly the least that it could have.", "In rev-vdW-DF2 it is a metal, whose electrons carry and scatter heat, so Slack's estimate is left out."]}, "run_times": {"this_calculation": ["The learned potential PET-OMat, finite-difference Hessian to precondition DFT's relaxation, 2 runs (1 atom): 1 s each on 4 vCPUs (AMD EPYC).", "VASP, rev-vdW-DF2 relaxation in a fixed cell for the elastic constants, 2 runs (1 atom, 19×19×19 k-mesh, 1 step): 48 to 65 s each on 16 vCPUs (AMD EPYC).", "Together these used 30 vCPU-minutes."]}}